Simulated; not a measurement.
{"formula": "Ba7Fe(BO3)6", "space_group": "P-1", "property": "surface energy and band edges", "of": {"face": "(2 -1 1)", "termination": "2 O (out of 3 O), with O (out of 3 O) at 0.57 Å and BO at 0.93 Å beneath it as cut"}, "method": {"name": "r²SCAN on a slab, with HSE06 for the band edges that are marked so", "program": "dft"}, "notes": ["The cut isn't flat, but goes round some atoms.", "The cut breaks 16.3 Ba–O (2.63 to 3.14 Å) and 2.7 Fe–O (1.90 to 2.14 Å) bonds per nm², for the two new faces together.", "The slab is bare and stoichiometric. A learned potential (PET-OMat) chose its cut and starting positions, from which r²SCAN relaxed it, with its middle held.", "The remaining notes are on the crystal's structure and ground state.", "r²SCAN can choose the wrong magnetic order, or give one to a crystal that really has none."], "caution": "Some of these results are doubtful; see the notes after them.", "structure": {"cell": {"a": 8.081, "b": 8.091, "c": 8.336, "alpha": 106.02, "beta": 105.34, "gamma": 105.82}, "sites": [["Ba", "1a", 0, 0, 0], ["Ba", "2i", 0.1712, 0.6586, 0.2648], ["Ba", "2i", 0.2665, 0.1691, 0.6628], ["Ba", "2i", 0.342, 0.7243, 0.8264], ["Fe", "1h", 0.5, 0.5, 0.5], ["B", "2i", 0.0666, 0.3116, 0.3855], ["B", "2i", 0.3127, 0.3858, 0.0583], ["B", "2i", 0.3782, 0.069, 0.3156], ["O", "2i", 0.0021, 0.3067, 0.2157], ["O", "2i", 0.0409, 0.7725, 0.5367], ["O", "2i", 0.2031, 0.0067, 0.3127], ["O", "2i", 0.2081, 0.4492, 0.9488], ["O", "2i", 0.2549, 0.4226, 0.4972], ["O", "2i", 0.3107, 0.2087, 0.9951], ["O", "2i", 0.4279, 0.5038, 0.2347], ["O", "2i", 0.4525, 0.9604, 0.225], ["O", "2i", 0.4997, 0.2553, 0.4265]], "relaxed_in": "r²SCAN", "starting_structure": "a guess, made by putting other elements into another crystal's structure, and relaxing or resizing it with learned potentials", "slab": {"atoms": 192, "thickness_A": 19.1, "surface_cell": {"a": 9.89, "b": 15.41, "gamma": 105.1}}}, "values": {"surface_energy_J_per_m2": null, "ionisation_energy_eV": null, "electron_affinity_eV": null}, "ground_state": {"method": "r²SCAN", "program": "dft", "energy_above_hull_meV_per_atom": 15, "magnetic_order": "ferromagnetic", "kind_of_order_is_decided_in_this_method": false}, "notes_on_the_results": {"notes": ["The slab, or the cell that it's set against, may not have kept the crystal's state of spins and orbitals. So its figures are unreliable, and none is given as a value.", "In r²SCAN+U (U = 2.5 eV on Fe) the crystal is a metal. Here it's relaxed and cut without the U, which our slabs keep only for closed shells, or for magnets with a clear gap. The slab's d or f electrons may still have settled in other orbitals than the crystal's, which isn't checked directly.", "The remaining notes are on the crystal's structure and ground state.", "The crystal's relaxation began in space group R-3 with 32 atoms in the primitive cell, and didn't keep that symmetry.", "The magnetic order is undecided, since the lowest states are too close to rank with confidence. The spins lie 8.1 Å or more apart and hardly couple, so they would be paramagnetic at all but the lowest temperatures.", "Without a U, the gap in r²SCAN of a compound with moments on an open d shell can be several times too narrow."], "on_the_method": {"known_error": "None applies, since it gives no value."}}, "run_times": {"this_property": ["The learned potential PET-OMat, first guess at the structure, which DFT may not use (32 atoms): 16 s on 4 vCPUs (AMD EPYC).", "The learned potential PET-OMat, screening and relaxations of candidate slabs, 6 runs: from 9 s (at most 96 atoms) to 14 min (at most 96 atoms, 12 faces) on 16 vCPUs, summing to 32 min.", "r²SCAN relaxation in a fixed cell, 10 runs (spin-polarised, cell with vacuum): from 2.5 min (64 atoms, 9 k-points, 10 steps) to 27 min (192 atoms, 12 k-points, 12 steps) on 16 vCPUs, summing to 1.7 h.", "r²SCAN single point, 21 runs (spin-polarised): from 30 s (64 atoms, 4 k-points, cell with vacuum) to 18 min (192 atoms, 24 k-points, cell with vacuum) on 16 vCPUs (AMD EPYC), summing to 1.9 h.", "r²SCAN single point with band energies, 6 runs (spin-polarised): from 14 s (32 atoms, 3×3×3 k-mesh, bands at 1 k-point) to 22 min (192 atoms, 24 k-points, bands at 14 k-points, cell with vacuum) on 16 vCPUs (AMD EPYC), summing to 56 min.", "HSE06 single point with band energies (32 atoms, 3×3×3 k-mesh, bands at 4 k-points, spin-polarised): 66 s on 32 vCPUs (AMD EPYC).", "HSE06 single point, 2 runs (128 atoms, 6 k-points, spin-polarised, cell with vacuum): 30 to 34 min each on 32 vCPUs (Intel Xeon).", "HSE06 single point, 2 runs (64 atoms, 4 k-points, spin-polarised, cell with vacuum): 2.8 to 3.4 min each on 16 vCPUs (AMD EPYC).", "Together these used 117 vCPU-hours.", "These runs were for 5 cuts of its faces together."]}}